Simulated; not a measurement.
{"formula": "Fe2RhPt2", "space_group": "C2/m", "property": "magnetocrystalline anisotropy and orbital moments", "method": {"name": "r²SCAN with spin–orbit coupling, in the projected form, by second variation, summed by tetrahedra", "program": "dft", "known_error": "On 20 ferromagnetic metals in our tests, given their measured structures and orders, it had the measured easy direction for 16 and the anisotropy constant within a factor of two for 10, but another order can reverse its sign. r²SCAN has no unique form for spins that can tilt. On 60 random magnets with small cells, in the DFT code but with smearing, older PAW data and coarser k-meshes, the spin–orbit part in its multicollinear form, which we trust less, differed from the projected form's by a median of 21%, and had the other sign for 6. In the projected form, second variation came within 10% of self-consistent runs for 56 of the 58 of those that had both."}, "notes": ["The anisotropy is for 0 K, and includes the dipolar energy. We haven't tested the orbital moments against measurements.", "The remaining notes are on the crystal's structure and ground state.", "r²SCAN puts the magnetic metals Cr, Fe and Co too low in energy beside many of their compounds, so one that has been made can seem unstable, most of all where that element is among its competing phases.", "The magnetic orders were compared without spin–orbit coupling, which is strong on Rh, and can change which is lowest.", "r²SCAN can give a metal moments that are too large, or that the real one lacks, and can choose the wrong order."], "caution": "Some of these results are doubtful; see the notes after them.", "structure": {"cell": {"a": 8.324, "b": 3.894, "c": 5.772, "beta": 131.4}, "sites": [["Fe", "4i", 0.4121, 0, 0.2122], ["Rh", "2a", 0, 0, 0], ["Pt", "4i", 0.2045, 0, 0.6201]], "relaxed_in": "r²SCAN", "starting_structure": "a calculated one from the Alexandria database"}, "values": {"anisotropy_constant_MJ_per_m3": 0.11, "anisotropy_energy_meV_per_magnetic_atom": 0.024, "hard_axis": "[0.32 0 1]", "direction_is_clear_of_the_k_point_error": false, "spin_magnetisation_T": 1.34, "orbital_moments_μB": {"spins along b": {"Fe": 0.076, "Rh": 0.039, "Pt": 0.086}, "spins along [1 0 0.41]": {"Fe": 0.093, "Rh": 0.039, "Pt": 0.096}}}, "ground_state": {"method": "r²SCAN", "program": "dft", "energy_above_hull_meV_per_atom": 46, "magnetic_order": "ferromagnetic"}, "notes_on_the_results": {"notes": ["Spin–orbit coupling is added to the collinear state by second variation. In r²SCAN the spin moments within atomic spheres are Fe 3.33, Rh 0.84, Pt 0.42 μB. The magnetic atoms are taken to be those of Fe.", "The easiest direction comes out as b. Spins along [1 0 0.41] cost 0.024 meV per magnetic atom more, and along [0.32 0 1], the hardest, 0.817. The barrier between the first two is K = 0.108 MJ/m³, to within about 0.074 from the k-points and how they are summed. K is too near its error, so which direction is easier isn't settled.", "In meV per magnetic atom, the energy along [1 0 0.41] less that along b is made of +0.0240 from spin–orbit coupling in second variation with smearing, −0.0107 from removing the smearing and +0.0103 from the dipolar fields between the atoms (without a sample's shape). Half the change in each element's spin–orbit energy is Fe −0.1613, Rh −0.4437, Pt +0.5928. That splits what two elements cause together equally between them, and would add up to the first part if second order were exact.", "Orbital moments are means over a site's atoms, projected on orthogonalised (Löwdin) atomic orbitals, in second variation, and positive where parallel to the atom's spin.", "The anisotropy field 2|K|/M would be 0.203 T and the hardness 0.28, but no field, magnetic hardness or energy product is given as a value, since K's sign isn't settled.", "The elements' parts nearly cancel, so second variation may be far off a self-consistent result.", "The dipolar part is summed over the spin density of the run without spin–orbit coupling. It leaves out each atom's field on itself, taking an atom to be all the points that lie nearest to it. With touching spheres as the atoms, it would be +0.0107 meV per magnetic atom, in place of +0.0103.", "In its projected form, r²SCAN sees the spin density only along the direction that is being tested, so a tilt of the spins away from that direction has no exchange field.", "The finest k-mesh has 16,200 points. The directions' energies are summed on it by tetrahedra, which have no smearing but converge more slowly with the k-mesh. The density, the spin and orbital moments and the elements' shares have a Gaussian smearing of 0.1 eV. The PAW data and the cutoff, of 627 eV, are the defaults of the DFT code."]}, "run_times": {"this_property": ["r²SCAN single point (5 atoms, 600 k-points, spin-polarised): 43 s on 4 vCPUs (Intel Xeon).", "NumPy and SciPy, dipolar sum over the spin density: 4 s on 4 vCPUs (Intel Xeon).", "r²SCAN single point with force-theorem magnetic anisotropy, continued from the converged state, 2 runs (5 atoms, 600 k-points, spin-polarised): 6.6 min (4,800-point k-mesh for the non-self-consistent bands) and 15 min (16,200-point k-mesh for the non-self-consistent bands) on 4 vCPUs (Intel Xeon).", "Together these used 91 vCPU-minutes."]}}